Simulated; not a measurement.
{"formula": "LiBr", "space_group": "Fm-3m", "property": "the elastic constants, and the bulk, shear and Young's moduli", "method": {"name": "small strains, starting from the crystal as relaxed in LDA", "program": "our DFT code", "run_in": "LDA", "as_run": ["Our DFT code strained the relaxed crystal, in LDA."], "in_general": "The cell is strained slightly along each independent direction, its atoms are relaxed, and the elastic constants are read from the stresses, in the ground state's own method and magnetic order. The moduli are Hill's means for a dense polycrystal at 0 K. They say how a perfect crystal gives at first, and nothing of when it yields or breaks. Our DFT code, VASP or ABINIT gives the forces and stresses, and our own scripts fit the constants to them. Outside our DFT code they also relax the atoms, and they correct VASP's stress for its cutoff."}, "notes": ["Our DFT code strained the relaxed crystal, in LDA."], "structure": {"cell": {"a": 5.311}, "sites": [["Li", "4a", 0, 0, 0], ["Br", "4b", 0.5, 0.5, 0.5]], "relaxed_in": "LDA", "starting_structure": "a measured one from the Crystallography Open Database"}, "values": {"bulk_modulus_in_GPa": 33, "shear_modulus_in_GPa": 22, "Young's_modulus_in_GPa": 54}, "notes_on_the_results": {"notes": ["Elastic constants in GPa (atoms relaxed under strains of about 1%): C₁₁ = 62.0, C₁₂ = 18.9, C₄₄ = 22.1.", "A polycrystal, by Hill's mean: bulk modulus 33.3 GPa, shear modulus 21.9 GPa, Young's modulus 53.8 GPa, Poisson's ratio 0.23."]}, "run_times": {"this_calculation": ["Our DFT code, LDA relaxation in a fixed cell for the elastic constants, 2 runs (2 atoms, 8×8×8 k-mesh, 1 step): 1 s each on 4 vCPUs (Intel Xeon)."]}}